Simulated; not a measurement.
{"formula": "Hf", "space_group": "P6_3/mmc", "property": "relaxed structure and ground state", "method": {"name": "PBE", "program": "dft", "in_general": "The crystal is relaxed with density functional theory in a plane-wave PAW code, using PBE, a GGA functional, with spin. DFT starts from a learned potential's guess (PET-MAD or PET-OMat) where that lies near the starting structure, and from the starting structure too where the guess goes far. A few collinear magnetic orders are tried wherever a moment survives, and the relaxation keeps the starting symmetry unless such an order lowers it. All this is at 0 K, for perfectly ordered crystals, without zero-point energy, spin–orbit coupling, a Hubbard U or long-range dispersion forces."}, "structure": {"cell": {"a": 3.204, "c": 5.069}, "sites": [["Hf", "2c", "1/3", "2/3", 0.25]], "relaxed_in": "PBE", "starting_structure": "a measured one from the Crystallography Open Database", "before_relaxation": {"space_group": "P6_3/mmc", "cell": {"a": 3.196, "c": 5.051}, "sites": [["Hf", "2c", "1/3", "2/3", 0.25]]}}, "values": {"volume_Å3_per_atom": 22.54, "density_g_per_cm3": 13.15, "formation_energy_eV_per_atom": 0.0, "band_gap_eV": 0.0, "magnetic_order": "none"}, "measured": ["Measured at an unlisted temperature: a = 3.196 Å and c = 5.051 Å (Russell, Journal of Applied Physics 24, 232, 1953; COD 1539076). The relaxed volume is 0.9% larger."], "notes_on_the_results": {"notes": ["Relaxed Hf: space group P6_3/mmc, 2 atoms in the primitive cell, 22.54 Å³ per atom, 13.15 g/cm³", "Neighbours: Hf has 12 Hf (6 at 3.14 and 6 at 3.20 Å) [anticuboctahedron].", "Formation energy: 0.000 eV per atom, from hcp Hf (space group P6_3/mmc).", "Magnetism: no moments. No lower state came from starting with parallel spins.", "Band gap (PBE): none, so it is a metal. The density of states at the Fermi level, averaged over about 0.1 eV, is 0.72 per eV per atom."]}, "run_times": {"this_calculation": ["PBE single point, 3 runs (2 atoms): from 2 s (245 k-points, spin-polarised) to 5 s (1,521 k-points, spin-polarised, light settings) on 4 vCPUs (AMD EPYC), summing to 9 s.", "PBE relaxation, 2 runs (2 atoms): 9 s (2,560 k-points, 5 steps) and 15 s (5,733 k-points, 4 steps) on 4 vCPUs (AMD EPYC).", "PBE single point with band energies (2 atoms, 1,152 k-points, bands at 326 k-points): 3 s on 4 vCPUs (AMD EPYC).", "Together these used 2.4 vCPU-minutes."]}}